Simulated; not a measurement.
{"formula": "La6Ru2Au", "space_group": "C2/m", "property": "Mössbauer parameters", "of": {"nucleus": "197Au"}, "method": {"name": "r²SCAN", "program": "dft", "known_error": "Those of linear gold(I) were 11 to 38% too small, and those of square-planar gold(III) up to 1.9 mm/s off, most of all where the measured one is near zero."}, "notes": ["Spin–orbit coupling is left out, which can move the gradients at and beside Au. In our tests it moved some heavy elements' by next to nothing, and Bi's in Bi₂Se₃ by over half.", "The line was fitted to shifts from −1.47 to +2.45 mm/s, so one outside that range may be further off."], "values": {"sites": {"Au": {"isomer_shift_mm_per_s": null, "quadrupole_splitting_mm_per_s": 2.34, "Vzz_1e21_V_per_m2": 21.4, "asymmetry": 0.43, "Vzz_axis": "towards a neighbouring La"}}}, "structure": {"cell": {"a": 10.586, "b": 5.273, "c": 9.238, "beta": 100.49}, "sites": [["La", "4i", 0.062, 0, 0.3369], ["La", "4i", 0.3145, 0, 0.8908], ["La", "4i", 0.3787, 0, 0.3419], ["Ru", "4i", 0.2754, 0, 0.6268], ["Au", "2a", 0, 0, 0]], "relaxed_in": "r²SCAN", "starting_structure": "a calculated one from the Alexandria database"}, "ground_state": {"method": "r²SCAN", "program": "dft", "energy_above_hull_meV_per_atom": 57, "magnetic_order": "none"}, "notes_on_the_results": {"notes": ["The parameters are for atoms at rest. Velocities are for the γ ray of 77.3 keV. The splitting has the sign of eQVzz, for the ground level's tabulated quadrupole moment Q of +547 mb (Stone, IAEA, INDC(NDS)-0833, 2021).", "At Au the isomer shift comes out as +6.61 mm/s.", "By Löwdin's projections in the DFT code, Au's d orbitals hold 9.60 electrons, and dxy + dx²−y² − (dxz + dyz)/2 − dz² is +0.04, with z along the axis of Vzz. These counts move charge from anions to cations, so they compare only between sites with like neighbours, and to about 0.03 electron. A positive imbalance makes Vzz more positive, but uneven p orbitals, which aren't counted, often outweigh it.", "The isomer shift is against a source in Pt, from the density at the nucleus by a straight line that is fitted to the measured shifts of 12 sites. It misses those by nearly a fifth of their range, so the shift isn't given as a value."]}, "run_times": {"this_property": ["r²SCAN single point with electric field gradients (9 atoms, 1,600 k-points): 82 s on 16 vCPUs (Intel Xeon).", "r²SCAN single point with electric field gradients on a coarser k-mesh as a check (9 atoms, 720 k-points): 3.2 min on 4 vCPUs (Intel Xeon).", "r²SCAN single point (9 atoms, 384 k-points): 33 s on 16 vCPUs (Intel Xeon).", "Together these used 44 vCPU-minutes."]}}